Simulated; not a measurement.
{"formula": "ZrNF", "space_group": "P2_1/c", "property": "phonon spectrum", "method": {"name": "harmonic phonons by finite displacements in r²SCAN", "program": "The DFT code for the forces and phonopy 4.13 for the interpolation, with our own scripts for the force constants and sums", "known_error": "In our tests of r²SCAN on insulators without moments, the highest optical frequency at Γ, without any longitudinal shift, was typically 1.3% from the measured one (91 crystals) and the entropy at 298 K 1.2% (62), with nine in ten within about 6 and 4%, but one soft polar mode was 30% too low."}, "notes": ["The force constants are from frozen waves at 8 distinct wavevectors, on a superlattice that is at least 10 Å across.", "The LO–TO splitting is from Born charges and ε∞ found by perturbation theory with r²SCAN.", "The optical frequencies at Γ are without the shift of the longitudinal modes.", "The sums over the modes are given whether or not the crystal survives to each temperature, and leave out anharmonicity and thermal expansion.", "An instability between the calculated wavevectors could be missed, as could a weak one to a uniform strain.", "The Debye temperature is that of a Debye spectrum with the same mean frequency, and can lie far from the usual one, which rests on the sound waves.", "The dispersion's lines are in the reciprocal axes of the conventional cell, and run from Γ up to the wave that doubles the primitive cell. A point with * is interpolated, which is least sure for the lowest branches, and can make a real mode imaginary. At ζ = 0 the longitudinal modes have their shift for that direction.", "Wavevectors q are in the reciprocal axes of the conventional cell.", "The remaining notes are on the crystal's structure and ground state.", "The gap in r²SCAN is typically 20 to 30% too narrow, by our tests."], "values": {"has_imaginary_modes": false, "highest_frequency_cm-1": 829, "optical_frequencies_at_gamma_cm-1": [100, 129, 139, 157, 175, 180, 191, 225, 229, 232, 233, 249, 258, 290, 304, 322, 333, 333, 350, 366, 385, 404, 405, 418, 447, 457, 460, 476, 633, 672, 688, 809, 810], "highest_longitudinal_frequency_at_gamma_cm-1": 829, "frequencies_at_zone_boundary_cm-1": {"q = (1/2, 0, 0)": [51, 73, 102, 108, 123, 167, 167, 184, 196, 196, 222, 222, 241, 246, 252, 253, 254, 287, 317, 321, 356, 369, 372, 396, 405, 417, 430, 444, 461, 474, 525, 672, 677, 688, 807, 809], "q = (0, 1/2, 0)": [98, 98, 102, 102, 157, 157, 182, 182, 185, 185, 199, 199, 254, 254, 263, 263, 287, 287, 307, 307, 341, 341, 363, 363, 392, 392, 492, 492, 534, 534, 587, 587, 725, 725, 809, 809], "q = (0, 0, 1/2)": [98, 98, 105, 105, 143, 143, 179, 179, 193, 193, 202, 202, 258, 258, 273, 273, 293, 293, 301, 301, 330, 330, 362, 362, 384, 384, 490, 490, 538, 538, 573, 573, 761, 761, 784, 784], "q = (1/2, 1/2, 0)": [103, 103, 137, 137, 147, 147, 181, 181, 196, 196, 197, 197, 244, 244, 265, 265, 276, 276, 293, 293, 349, 349, 380, 380, 387, 387, 493, 493, 544, 544, 588, 588, 712, 712, 797, 797], "q = (1/2, 0, 1/2)": [115, 115, 134, 134, 156, 156, 182, 182, 193, 193, 203, 203, 246, 246, 262, 262, 276, 276, 292, 292, 342, 342, 375, 375, 388, 388, 482, 482, 553, 553, 573, 573, 758, 758, 768, 768], "q = (0, 1/2, 1/2)": [125, 125, 145, 145, 155, 155, 163, 163, 174, 174, 189, 189, 231, 231, 278, 278, 295, 295, 297, 297, 357, 357, 358, 358, 500, 500, 509, 509, 566, 566, 582, 582, 728, 728, 740, 740], "q = (1/2, 1/2, 1/2)": [126, 126, 148, 148, 151, 151, 158, 158, 167, 167, 182, 182, 220, 220, 271, 271, 303, 303, 315, 315, 371, 371, 372, 372, 493, 493, 514, 514, 567, 567, 581, 581, 726, 726, 728, 728]}, "dispersion_cm-1": {"(ζ, 0, 0)": {"ζ = 0": [0, 0, 0, 100, 129, 139, 157, 175, 180, 191, 225, 229, 233, 233, 249, 258, 290, 304, 322, 333, 350, 354, 366, 404, 405, 418, 447, 457, 460, 476, 513, 672, 677, 688, 809, 810], "ζ = 1/4*": [32, 48, 101, 112, 120, 134, 167, 168, 182, 196, 221, 225, 239, 242, 251, 256, 286, 300, 318, 326, 346, 355, 366, 404, 411, 416, 442, 446, 461, 475, 519, 672, 677, 689, 806, 812], "ζ = 1/2": [51, 73, 102, 108, 123, 167, 167, 184, 196, 196, 222, 222, 241, 246, 252, 253, 254, 287, 317, 321, 356, 369, 372, 396, 405, 417, 430, 444, 461, 474, 525, 672, 677, 688, 807, 809]}, "(0, ζ, 0)": {"ζ = 0": [0, 0, 0, 100, 129, 157, 159, 175, 182, 191, 227, 229, 232, 233, 249, 261, 290, 304, 324, 333, 333, 350, 366, 385, 405, 418, 433, 457, 460, 476, 633, 672, 688, 725, 809, 829], "ζ = 1/4*": [47, 52, 100, 122, 141, 147, 169, 188, 191, 198, 204, 210, 220, 223, 251, 284, 284, 308, 318, 330, 335, 340, 359, 378, 396, 412, 467, 476, 480, 496, 599, 661, 699, 729, 807, 822], "ζ = 1/2": [98, 98, 102, 102, 157, 157, 182, 182, 185, 185, 199, 199, 254, 254, 263, 263, 287, 287, 307, 307, 341, 341, 363, 363, 392, 392, 492, 492, 534, 534, 587, 587, 725, 725, 809, 809]}, "(0, 0, ζ)": {"ζ = 0": [0, 0, 0, 100, 139, 146, 157, 175, 180, 191, 225, 229, 233, 238, 249, 258, 290, 304, 322, 333, 333, 350, 366, 385, 404, 413, 418, 447, 457, 476, 630, 672, 688, 758, 809, 810], "ζ = 1/4*": [43, 52, 106, 118, 142, 146, 161, 179, 192, 197, 212, 220, 220, 228, 260, 266, 291, 304, 322, 326, 334, 342, 360, 376, 390, 396, 466, 466, 485, 492, 597, 646, 717, 766, 795, 803], "ζ = 1/2": [98, 98, 105, 105, 143, 143, 179, 179, 193, 193, 202, 202, 258, 258, 273, 273, 293, 293, 301, 301, 330, 330, 362, 362, 384, 384, 490, 490, 538, 538, 573, 573, 761, 761, 784, 784]}}, "density_of_states": {"bin_width_cm-1": 50, "percent_of_modes": [0, 3, 11, 15, 11, 11, 8, 9, 4, 7, 5, 3, 2, 2, 4, 4, 2]}, "mean_frequency_cm-1": 349, "mean_frequency_by_element_cm-1": {"Zr": 227, "N": 559, "F": 262}, "debye_temperature_of_the_mean_frequency_K": 670, "widest_gap_cm-1": 0, "zero_point_energy_meV_per_atom": 64.9, "vibrational_free_energy_meV_per_atom": {"50 K": 65, "100 K": 64, "200 K": 55, "298 K": 38, "600 K": -48, "1000 K": -218}, "vibrational_entropy_J_per_K_mol_atoms": {"50 K": 0.9, "100 K": 4.3, "200 K": 12.5, "298 K": 19.5, "600 K": 34.5, "1000 K": 46.7}, "isochoric_heat_capacity_J_per_K_mol_atoms": {"50 K": 2.4, "100 K": 8.0, "200 K": 15.6, "298 K": 19.3, "600 K": 23.2, "1000 K": 24.3}, "isochoric_specific_heat_at_298_K_J_per_g_K": 0.467, "mean_on_site_force_constant_N_per_m": {"Zr": 343, "N": 281, "F": 89}, "rms_displacement_along_one_axis_at_298_K_Å": {"Zr": 0.059, "N": 0.07, "F": 0.103}, "rms_displacement_along_one_axis_at_0_K_Å": {"Zr": 0.032, "N": 0.051, "F": 0.064}, "rms_displacement_by_axis_at_298_K_Å": {"Zr": {"a": 0.059, "b": 0.059, "c": 0.061}, "N": {"a": 0.08, "b": 0.063, "c": 0.065}, "F": {"a": 0.084, "b": 0.111, "c": 0.114}}}, "structure": {"cell": {"a": 5.376, "b": 5.323, "c": 5.395, "beta": 99.98}, "sites": [["Zr", "4e", 0.1796, 0.0214, 0.2848], ["N", "4e", 0.0374, 0.7473, 0.5092], ["F", "4e", 0.4508, 0.1708, 0.6591]], "relaxed_in": "r²SCAN", "starting_structure": "a calculated one from the Materials Project"}, "ground_state": {"method": "r²SCAN", "program": "dft", "energy_above_hull_meV_per_atom": 0, "magnetic_order": "none"}, "notes_on_the_results": {"notes": ["The zone's boundary is listed only where a wave doubles the cell. The softest mode there has 86% of its kinetic energy on Zr and 13% on N, and moves the atoms mostly along c.", "The spectrum has no gap wider than 6 cm⁻¹."]}, "run_times": {"this_property": ["r²SCAN single point, 19 runs (12 atoms, 128 k-points): 12 to 21 s each on 4 vCPUs (AMD EPYC), summing to 5.4 min.", "r²SCAN single point, 63 runs (24 atoms): from 9 s to 17 s (both of those: 64 k-points) on 16 vCPUs (AMD EPYC), summing to 14 min.", "r²SCAN DFPT permittivity and Born charges with their ground state (12 atoms, 72 k-points, further k-points of its own for the field's response): 8 s on 16 vCPUs (AMD EPYC).", "phonopy, phonon spectrum and thermal properties from given force constants (12 atoms): 4 s on 4 vCPUs (AMD EPYC).", "phonopy, phonon density of states from given force constants (12 atoms): 3 s on 4 vCPUs (AMD EPYC).", "phonopy, phonon dispersion from given force constants (12 atoms): 2 s on 4 vCPUs (AMD EPYC).", "Together these used 4.1 vCPU-hours."]}}